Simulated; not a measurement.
{"formula": "K3CeU2Se6", "space_group": "C2/m", "property": "orbital make-up of the electronic states", "method": {"name": "r²SCAN+rVV10, with Löwdin's projections of the states", "program": "our DFT code", "known_error": "In our tests on 61 crystals, our DFT code and VASP agreed within 0.05 eV on a centre and 1 point on a share nine times in ten, but another choice of orbitals often changes a share by 10 to 60% of itself, and typically moves a centre by 0.1 eV, or by 0.3 for an early metal's d and 0.7 for a metal's p."}, "notes": ["Our DFT code projects the states on free atoms' orbitals, made orthogonal by Löwdin's method, and our own script averages over energy, so counts and shares are approximate.", "A shell's centre is the mean energy of the middle 80% of its filled states, over all its element's atoms, and its marks are the means around their 10% and 90% points. Its count includes its share of the bonds, so a formally empty shell has one too.", "Energies are from the valence-band top, and states are counted down to −12 eV, or −17 for K 3p, Ce 5d, U 6d and Se 4p. A shell may have gaps between its marks, so its centre is a mean and needn't be a level. Weight in a distant band can pull a mark far out, and the centre too.", "In reality the 5f states of U are much changed by spin–orbit coupling and by correlation, which are left out, so their figures are only a rough guide.", "The shares of the highest filled and the lowest empty state are means over any states that are degenerate with them. Those within 0.3 eV can differ, since a flatter band nearby can outweigh that state.", "The rest of the states lies in shells that aren't named, such as most elements' outer s, or in no orbital, as between the atoms. Most metals' empty p shells aren't projected on, so their neighbours' counts and shares take in part of that weight.", "The d shells of Ce and U are wide enough to take in part of the neighbours' states, so their weight in the filled states can be too high.", "These states are calculated without spin–orbit coupling, which would split Ce 4f and Se 4p, and could mix or swap the make-up of the band edges.", "The remaining notes are on the crystal's structure and ground state.", "r²SCAN leaves the 4f electron of trivalent Ce at the Fermi level, which can make an insulator a metal. A partly filled 4f shell has several states in r²SCAN, and a calculation can end in one that is up to 0.1 eV per atom above the lowest.", "A partly filled 5f shell has several states in r²SCAN, and a calculation can end in one that is up to 0.1 eV per atom above the lowest, with another gap and another ranking of the magnetic orders.", "The ground state's moments on uranium are the spins alone, without the orbital moments that spin–orbit coupling brings. The real moments on uranium, and their order, may be quite different, or they may vanish.", "r²SCAN puts the filled 5f levels of uranium too high and the empty ones too low, so the real gap may be much wider than r²SCAN's.", "The ground state's two gaps alone don't show whether spin–orbit coupling has inverted the bands.", "With spin–orbit coupling a gap in r²SCAN+rVV10 is usually too narrow, unless the bands are inverted, so it needn't be nearer the real one than the gap without.", "r²SCAN+rVV10 can choose the wrong magnetic order, or give one to a crystal that really has none."], "caution": "The crystal's structure or ground state is in some doubt; see the notes after the results.", "structure": {"cell": {"a": 7.491, "b": 12.982, "c": 7.966, "beta": 108.29}, "sites": [["K", "2a", 0, 0, 0], ["K", "4g", 0, 0.3344, 0], ["Ce", "2d", 0, 0.5, 0.5], ["U", "4h", 0, 0.167, 0.5], ["Se", "4i", 0.2347, 0, 0.7135], ["Se", "8j", 0.2395, 0.3319, 0.7139]], "relaxed_in": "r²SCAN+rVV10", "starting_structure": "a calculated one from the Alexandria database"}, "values": {"filled_shells": {"K 3p": {"electrons_per_atom": 6.0, "centre_eV": -14.89, "lower_mark_eV": -15.0, "upper_mark_eV": -14.7}, "Ce 5d": {"electrons_per_atom": 1.7, "centre_eV": null, "lower_mark_eV": null, "upper_mark_eV": -2.1}, "Ce 4f": {"electrons_per_atom": 1.3, "centre_eV": -0.49, "lower_mark_eV": -2.3, "upper_mark_eV": -0.2}, "U 6d": {"electrons_per_atom": 2.0, "centre_eV": null, "lower_mark_eV": null, "upper_mark_eV": -2.8}, "U 5f": {"electrons_per_atom": 3.1, "centre_eV": -0.37, "lower_mark_eV": -2.2, "upper_mark_eV": -0.1}, "Se 4p": {"electrons_per_atom": 4.7, "centre_eV": -3.27, "lower_mark_eV": -4.3, "upper_mark_eV": -2.5}}, "shares_within_0.3_eV_of_the_valence_band_top_percent": {"U 5f": 81, "Ce 4f": 9, "Se 4p": 4, "U 6d": 2, "Ce 5d": 2, "the rest": 1}, "shares_within_0.3_eV_of_the_conduction_band_bottom_percent": {"U 6d": 37, "Ce 4f": 24, "Ce 5d": 16, "Se 4p": 7, "U 5f": 6, "the rest": 10}, "shares_of_the_highest_filled_state_percent": {"U 5f": 86, "Se 4p": 9, "Ce 4f": 4, "U 6d": 1, "the rest": 1}, "shares_of_the_lowest_empty_state_percent": {"U 6d": 51, "Ce 5d": 26, "Se 4p": 8, "the rest": 15}, "other_spins_edge_below_the_valence_band_top_eV": 2.19, "other_spins_edge_above_the_conduction_band_bottom_eV": 0.39, "top_and_bottom_have_opposite_spins": false}, "ground_state": {"method": "r²SCAN+rVV10", "program": "our DFT code", "energy_above_hull_meV_per_atom": 0, "magnetic_order": "ferromagnetic", "kind_of_order_is_decided_in_this_method": false}, "notes_on_the_results": {"notes": ["Part of Ce 5d lies far down, among the s bands, which pull its lower mark down to −11.5 eV, and can pull its centre too, which comes out at −4.14 eV, so neither is given as a value.", "Part of U 6d lies far down, among the s bands, which pull its lower mark down to −13.2 eV, and can pull its centre too, which comes out at −4.63 eV, so neither is given as a value.", "The highest energy at which K 3p holds most of the states is −14.77 eV, and the next band begins 0.90 eV above that.", "The remaining notes are on the crystal's structure and ground state.", "The magnetic order is undecided, since an order that lay near or below parallel spins in rougher runs has no final run on this structure.", "Relaxing the crystal in its magnetic order failed or led to another order, so its structure is not its own minimum."]}, "run_times": {"this_property": ["Our DFT code, r²SCAN+rVV10 single point with density of states, with its SCF unconverged (24 atoms, 48 k-points, 280-point k-mesh for the density of states, spin-polarised): 15 min on 16 vCPUs (Intel Xeon).", "Our DFT code, r²SCAN+rVV10 single point with density of states (24 atoms, 48 k-points, 280-point k-mesh for the density of states, spin-polarised): 31 min on 32 vCPUs (Intel Xeon).", "Together these used 21 vCPU-hours."]}}